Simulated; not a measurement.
{"formula": "Sr2CuGeSi2", "space_group": "Fmmm", "property": "Bader charges", "method": {"name": "r²SCAN, with Bader's analysis of the density", "program": "our DFT code", "known_error": "In our tests on over 100 crystals, our DFT code's and VASP's mean charges of an element differed by 0.01 e in the median, and by about 0.3 e at most, in perchlorates, where our DFT code's match a calculation with all the electrons."}, "notes": ["A Bader charge is not an oxidation state: in a salt it's usually smaller, and in an alloy it also counts how the atoms share the space.", "Our own script averages the atoms' charges, and gives any maximum of the density on a bond between two like atoms of a non-metal or metalloid to those atoms.", "Electrons between the atoms, as in an electride, count as an atom's unless the density has a maximum there."], "values": {"mean_charges_e": {"Sr": 1.38, "Cu": -0.47, "Ge": -0.99, "Si": -0.65}, "mean_basin_volumes_Å3": {"Sr": 19.5, "Cu": 20.4, "Ge": 28.0, "Si": 25.3}}, "structure": {"cell": {"a": 8.272, "b": 9.325, "c": 14.317}, "sites": [["Sr", "8f", 0.25, 0.25, 0.25], ["Sr", "8h", 0, 0.2438, 0], ["Cu", "8i", 0, 0, 0.3374], ["Ge", "8i", 0, 0, 0.1685], ["Si", "16n", 0.2436, 0, 0.4174]], "relaxed_in": "r²SCAN", "starting_structure": "a calculated one from the Open Quantum Materials Database"}, "ground_state": {"method": "r²SCAN", "program": "our DFT code", "energy_above_hull_meV_per_atom": 0, "magnetic_order": "none"}, "run_times": {"this_property": ["Our DFT code, r²SCAN single point with Bader charges (12 atoms, 360 k-points): 14 s on 16 vCPUs (AMD EPYC)."]}}